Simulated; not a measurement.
{"formula": "HfNi7", "space_group": "Fm-3m", "property": "electric field gradients and quadrupole couplings", "method": {"name": "r²SCAN", "program": "our DFT code", "known_error": "In our tests on 74 crystals, none a known magnet or with a U, 83 quadrupole couplings lay typically 10% from the measured ones, but small ones can be far off, and in four salts with nearly degenerate d orbitals Fe's Mössbauer splittings were mostly 1.6 to 3 times too large."}, "notes": ["The gradients are for atoms at rest. Vzz is the tensor's principal value of largest size. A coupling is the size of eQVzz/h, for the isotope's tabulated quadrupole moment Q (Stone, IAEA, INDC(NDS)-0833, 2021). A site's number counts its element's sites in the structure's order.", "Spin–orbit coupling is left out, which can move the gradients at and beside Hf. In our tests it moved some heavy elements' by next to nothing, and Bi's in Bi₂Se₃ by over half.", "The gradients are those of the magnetic state, whose order, uneven filling of the orbitals or slight distortion can give a site a gradient or an asymmetry that the structure's symmetry forbids. Where it makes a site's atoms differ, the largest is given. An NQR line leaves out the hyperfine field of that order, which would split it.", "The remaining notes are on the crystal's structure and ground state.", "r²SCAN can give a metal moments that are too large, or that the real one lacks, and can choose the wrong order."], "caution": "Some of these results are doubtful; see the notes after them.", "structure": {"cell": {"a": 7.192}, "sites": [["Hf", "4a", 0, 0, 0], ["Ni", "4b", 0.5, 0.5, 0.5], ["Ni", "24d", 0, 0.25, 0.25]], "relaxed_in": "r²SCAN", "starting_structure": "a calculated one from the Alexandria database"}, "values": {"sites": {"Hf": {"Vzz_1e21_V_per_m2": 0.0}, "Ni1": {"Vzz_1e21_V_per_m2": 0.0}, "Ni2": {"Vzz_1e21_V_per_m2": 1.01, "asymmetry": 0.58, "Vzz_axis": "along ⟨110⟩ (towards a neighbouring Hf)", "isotope": "61Ni", "quadrupole_coupling_size_MHz": 3.97, "highest_NQR_line_MHz": 2.09}}}, "ground_state": {"method": "r²SCAN", "program": "our DFT code", "energy_above_hull_meV_per_atom": 127, "magnetic_order": "ferromagnetic"}, "notes_on_the_results": {"notes": ["By Löwdin's projections, Ni2's d orbitals hold 8.84 electrons, and dxy + dx²−y² − (dxz + dyz)/2 − dz² is −0.06, with z along the axis of Vzz. These counts move charge from anions to cations, so they compare only between sites with like neighbours, and to about 0.03 electron. A positive imbalance makes Vzz more positive, but uneven p orbitals, which aren't counted, often outweigh it.", "The gradient at Ni2 is less sure than the known error says. In our repeats of gradients over 0.3 × 10²¹ V/m² that passed our other checks, our DFT code's and VASP's sizes differed by over a quarter at 17 of 48 sites of Ni and 12 of 44 of Ir, against 4% of all others."]}, "run_times": {"this_property": ["Our DFT code, r²SCAN single point with electric field gradients (8 atoms, 16×16×16 k-mesh, spin-polarised): 62 s on 16 vCPUs (Intel Xeon).", "Our DFT code, r²SCAN single point with electric field gradients (8 atoms, 2,000 k-points, spin-polarised): 1.8 min on 4 vCPUs (Intel Xeon).", "Our DFT code, r²SCAN single point (8 atoms, 1,024 k-points, spin-polarised): 81 s on 4 vCPUs (Intel Xeon).", "Together these used 29 vCPU-minutes."]}}